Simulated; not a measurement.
{"formula": "K3Ca2NpSe6", "space_group": "C2/m", "property": "effective masses", "method": {"name": "r²SCAN+rVV10 without spin–orbit coupling or phonons, as the bare bands' conductivity masses, averaged over each edge's carriers at 300 K", "program": "The DFT code and BoltzTraP2 26.3.1"}, "notes": ["A carrier's mass is the harmonic mean over directions.", "The distance to the next band is the least at one k-point, among the states within 0.1 eV of the edge.", "The moments are held in their order, which a real crystal may have lost at 300 K. Another order, even of nearly the same energy, can halve or double a heavy mass.", "Values are capped at 50 mₑ. A heavier mass is only rough, and the interpolation's noise can make it far too light.", "In reality an actinide's 5f bands are much changed by spin–orbit coupling and by correlation, which are left out, so the figures for any edge that is made of them are only a rough guide.", "The remaining notes are on the crystal's structure and ground state.", "A partly filled 5f shell has several states in r²SCAN, and a calculation can end in one that is up to 0.1 eV per atom above the lowest, with another gap and another ranking of the magnetic orders.", "The ground state's moments on neptunium are the spins alone, without the orbital moments that spin–orbit coupling brings. The real moments on neptunium, and their order, may be quite different, or they may vanish.", "r²SCAN puts the filled 5f levels of neptunium too high and the empty ones too low, so the real gap may be much wider than r²SCAN's.", "r²SCAN+rVV10 can choose the wrong magnetic order, or give one to a crystal that really has none."], "caution": "Some of these results are doubtful; see the notes after them.", "structure": {"cell": {"a": 7.295, "b": 12.642, "c": 7.943, "beta": 107.83}, "sites": [["K", "2a", 0, 0, 0], ["K", "4g", 0, 0.3277, 0], ["Ca", "4h", 0, 0.1663, 0.5], ["Np", "2d", 0, 0.5, 0.5], ["Se", "4i", 0.2575, 0, 0.7096], ["Se", "8j", 0.2265, 0.3428, 0.7084]], "relaxed_in": "r²SCAN+rVV10", "starting_structure": "a calculated one from the Alexandria database"}, "values": {"electron_mass_mₑ": 3.8, "electron_masses_by_direction_mₑ": {"along a": 1.4, "along b": 17, "normal to the ab plane": "over 50"}, "electron_density_of_states_mass_mₑ": 6.4, "effective_density_of_conduction_states_at_300_K_per_cm3": 4.1e+20, "distance_to_the_next_conduction_band_of_its_spin_eV": 0.01, "hole_mass_mₑ": 5.6, "hole_masses_by_direction_mₑ": {"along a": 2.1, "along b": 22, "normal to the ab plane": "over 50"}, "hole_density_of_states_mass_mₑ": 7.6, "effective_density_of_valence_states_at_300_K_per_cm3": 5.3e+20, "distance_to_the_next_valence_band_of_its_spin_eV": 0.08}, "ground_state": {"method": "r²SCAN+rVV10", "program": "dft", "energy_above_hull_meV_per_atom": 24, "magnetic_order": "antiferromagnetic"}, "notes_on_the_results": {"notes": ["Electrons: 1.37 mₑ along a, 17.4 along b and 270 normal to the ab plane, with a harmonic mean of 3.80. Their density-of-states mass, with all bands and valleys, is 6.39 mₑ. At the edge's own wavevector, the next band of its spin lies 0.20 eV higher. Among the states within 0.1 eV of the edge, that vertical distance falls to about 0.01 eV.", "Holes: 2.06 mₑ along a, 22.1 along b and 400 normal to the ab plane, with a harmonic mean of 5.63. Their density-of-states mass, with all bands and valleys, is 7.62 mₑ. At the edge's own wavevector, the next band of its spin lies 0.20 eV lower. Among the states within 0.1 eV of the edge, that vertical distance falls to about 0.08 eV.", "HSE06 puts a band edge in another valley, so the masses may differ from these.", "The gap of these bands, 0.71 eV, is well under HSE06's, 1.38, so their edges may be other states than the real ones, or have other shapes.", "The magnetic cell is twice as large as the crystal's primitive cell. That folds the bands, so the next band can be the same one, brought from another wavevector."], "on_the_method": {"known_error": "We have no test on magnets or on bands as narrow as its electrons' and holes', whose masses depend strongly on the functional, and whose real carriers often hop as small polarons."}}, "run_times": {"this_property": ["r²SCAN+rVV10 single point with band energies, 6 runs (24 atoms, 75 k-points, spin-polarised): from 3.8 min (bands at 27 k-points) to 15 min (bands at 320 k-points) on 16 vCPUs, summing to 46 min.", "BoltzTraP2, band interpolation and Boltzmann transport (24 atoms, 16 bands, 444 irreducible k-points): 6 s on 4 vCPUs (AMD EPYC).", "Together these used 12 vCPU-hours."]}}